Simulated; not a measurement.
{"step": "CH3NC(CH3)N* → CH3CNCH3* + N*", "face": "CsCl-type RuSi(110)", "about": "Part of a network of reactions for the thermal atomic layer deposition of RuSi on itself. The slab was cut from the crystal at rev-vdW-DF2's lattice (a = 2.931 Å), and is 6.3 Å thick, with its lowest 50% of atoms held and Ru and Si outermost. In rev-vdW-DF2 it had the lowest surface energy of 8 endings of 5 low-index faces that aren't polar, each in its smallest cell, at chemical potentials midway between those of the film's equilibria with its two neighbouring solids. In rev-vdW-DF2's tests of this slab with Cl, CO and an adatom, a finer k-mesh than the energies' moved an energy of adsorption by up to 0.03 eV (1.5%), a wider cell (where the site was the same) by 0.02 eV (1.1%), and more held layers by 0.04 eV (2.2%), where the percentages are of those energies' mean size. The film is taken to be this form of the crystal, though it may grow in another, or be amorphous.", "method": "Plane-wave PAW DFT in our DFT code. rev-vdW-DF2 made the structures and vibrations, from starts that learned potentials proposed, and r²SCAN+rVV10, optB88-vdW and RPBE are single points on those structures. optB88-vdW is close kin to rev-vdW-DF2, so their agreement shows little, and RPBE has no dispersion, so it binds large fragments too weakly. A star marks what is adsorbed. Each fragment is alone in its cell on a clean face, where a film that grows is crowded and rough. Energies are electronic, with no zero-point energy unless they say so. The slab is Ru32Si32, with its lowest 32 atoms held, in a cell of 0.97 nm² by 22.5 Å, with a dipole correction. Its k-mesh is 2×2 shifted for structures and 3×3 for energies, which are extrapolated from a Gaussian smearing of 0.2 eV. Each energy had a search for lower electronic states. rev-vdW-DF2's also tested for a magnet, and the other methods have spin only where it found one. Wavenumbers are with the slab held still, so by the reduced mass the stretch of a bond to one of its atoms is too low, by up to about half where that atom is much the lighter. Reactants and products are each at their lowest found, and apart, from runs that aren't among those timed here. Atoms count as bonded within 1.22 times the sum of their covalent radii plus 0.1 Å, and hollows of different stacking aren't told apart.", "search": "The learned potential PET-MAD began 18 scans and 40 guesses with the bonds half made, and refined the lowest, which it also tried at 24 other places. Another learned potential climbed from 32 copies of the lowest tops. DFT tried 3 of the lowest paths, and a lower one may exist. Moves between sites and conformers are taken to be faster than the step. One calculator jumped between all these structures, which is the likely cause of any warning on its trajectory's energy.", "known_errors": ["Against 15 barriers of small molecules on Ru, Rh, Ir and NiAl, derived from measurements (three are those of functionals that match molecular beams, one of them RPBE), the mean absolute error was 0.41 eV (46% of the mean size) in rev-vdW-DF2, 0.50 (55%) in r²SCAN+rVV10, 0.35 (39%) in optB88-vdW and 0.16 (18%) in RPBE. On average rev-vdW-DF2 put the 7 from the gas 0.56 eV (77%) too low, the 5 splittings on the surface 0.29 eV (31%) too low and the 3 recombinations 0.28 eV (22%) too high. In rev-vdW-DF2, 29 differences between them of over 0.2 eV (0.87 on average) were 58% off, and 86% had the right sign. So rev-vdW-DF2 missed our pass mark (0.2 eV and 25%, with differences under 50% off and 85% right in sign). RPBE met it. Trends between faces are barely tested. No measured case had a halogen, a precursor or a large ligand, or was on Mo or a silicide.", "A random 162 steps were searched again on PET-MAD alone, about three times as hard and from another seed. In rev-vdW-DF2 its top was over 0.1 eV lower (about 14% of a typical barrier) in 24, and that much higher in 11. Only 10 of the lower ones were converged saddles that lead to the products, and those were at most 0.5 eV lower.", "As a test of the program alone, VASP made r²SCAN+rVV10 single points on the same structures for 1099 steps of smaller fragments without spin. Its barriers differed from our DFT code's by a mean 0.004 eV (0.6% of their mean size), and by at most 0.03."], "outcome": "The top is a saddle that was converged on DFT's forces, with a negative curvature along its mode. DFT relaxations from its two sides gave the structures before and after it. Those could stop at 0.05 eV/Å, so either may be a shelf and no true minimum.", "top_above_the_reactants_eV": {"rev-vdW-DF2": 0.54, "r²SCAN+rVV10": 0.67, "optB88-vdW": 0.45, "RPBE": 0.55, "range": "0.22 eV, 40% of their mean size (0.22 eV without RPBE)"}, "reaction_energy_eV": {"rev-vdW-DF2": 0.21, "r²SCAN+rVV10": 0.32, "optB88-vdW": 0.2, "RPBE": 0.23, "range": "0.12 eV, 50% of their mean size (0.12 eV without RPBE)", "signs": "agree"}, "rates": {"about": "By transition-state theory, at kT/h over the highest in free energy of the top and the two sides, with no tunnelling, diffusion or count of equivalent paths. Where two fragments meet, a constant is per site, and is to be multiplied by both coverages. The adsorbate's atoms vibrate harmonically on a rigid slab, with imaginary modes and those under 50 cm⁻¹ raised to that, which understates the entropy of what is loosely bound.", "°C": [200, 300, 400], "forward": {"rev-vdW-DF2_zero_point_change_to_the_top_eV": -0.06, "rev-vdW-DF2_prefactor_over_the_top_at_300_°C_per_s": "7.6e+11", "log10_rate_constant_per_s": {"rev-vdW-DF2": [6.7, 7.6, 8.3], "r²SCAN+rVV10": [5.3, 6.5, 7.3], "optB88-vdW": [7.7, 8.5, 9.0], "RPBE": [6.6, 7.5, 8.2], "range": [2.4, 2.0, 1.7], "range_without_RPBE": [2.4, 2.0, 1.7]}}, "backward": {"rev-vdW-DF2_zero_point_change_to_the_top_eV": 0.0, "rev-vdW-DF2_prefactor_over_the_top_at_300_°C_per_s": "4.4e+11", "log10_rate_constant_per_s": {"rev-vdW-DF2": [8.1, 8.7, 9.2], "r²SCAN+rVV10": [7.9, 8.5, 9.0], "optB88-vdW": [9.0, 9.4, 9.8], "RPBE": [8.2, 8.8, 9.2], "range": [1.1, 0.9, 0.8], "range_without_RPBE": [1.1, 0.9, 0.8]}}}, "in_rev-vdW-DF2": {"apart": {"CH3NC(CH3)N*": "N to 1 Ru; N to 2 Ru and 1 Si", "CH3CNCH3*": "C to 1 Ru; N to 1 Ru", "N*": "N to 2 Ru and 1 Si"}, "along_the_path": {"before": {"eV_against_the_top_on_the_structures_mesh": -0.59, "parting_C6–N11_Å": 1.38, "bonded": "N to 1 Si; C to 1 Ru; N to 2 Ru and 1 Si"}, "top": {"eV_against_the_top_on_the_structures_mesh": 0.0, "parting_C6–N11_Å": 1.94, "bonded": "N to 1 Si; C to 1 Ru; N to 2 Ru and 1 Si"}, "after": {"eV_against_the_top_on_the_structures_mesh": -0.13, "parting_C6–N11_Å": 2.47, "bonded": "N to 1 Si; C to 1 Ru; N to 2 Ru and 1 Si"}}, "at_the_top": {"bonds_to_the_slab_Å": {"N5–Si(s)": [1.81], "C6–Ru(s)": [2.07], "N11–Si(s)": [1.75], "N11–Ru(s)": [2.02, 2.12]}, "own_bonds_Å": {"C1–N5": 1.46, "N5–C6": 1.34, "C6–C7": 1.5}, "bader_charge_e": -1.83, "bader_charges_e": {"C1": 0.33, "N5": -1.43, "C6": 0.46, "C7": 0.04, "N11": -1.35}, "work_function_eV": {"clean": 5.14, "with_it": 4.27}, "d_band_centre_of_the_bonded_atoms_when_clean_eV": -1.33, "largest_move_of_a_slab_atom_Å": 0.56, "wavenumbers_cm-1": "217i 93 136 150 162 193 272 300 371 385 424 500 624 679 890 976 1037 1081 1095 1172 1334 1350 1403 1419 1424 1436 1449 2923 2925 2982 2992 3017 3036", "structure_Å": "C1 0.00 0.00 3.45; H2 -0.17 1.04 3.76; H3 -0.36 -0.68 4.24; H4 1.08 -0.16 3.33; N5 -0.65 -0.28 2.17; C6 -1.97 -0.18 1.95; C7 -2.94 -0.22 3.09; H8 -3.02 -1.26 3.45; H9 -3.94 0.11 2.77; H10 -2.61 0.41 3.93; N11 -2.33 1.47 1.00; Si(s) 0.11 -0.44 0.53; Ru(s) -2.42 -0.35 -0.06; Si(s) -3.63 2.22 0.10; Ru(s) -0.76 2.02 -0.14"}}, "run_times": ["a search for a fragment's poses with the learned potential PET-MAD (75 atoms): 745 s on 16 vCPUs (Intel Xeon).", "a search for a step's saddles with the learned potential PET-MAD (75 atoms): 896 s on 16 vCPUs (AMD EPYC).", "rev-vdW-DF2 search for a saddle and its ends in our DFT code, with the learned potential PET-MAD choosing the steps, 2 runs (75 atoms): 683 to 2,179 s each on 16 vCPUs (Intel Xeon).", "rev-vdW-DF2 relaxation of a slab in our DFT code (64 atoms): 22 s on 16 vCPUs (AMD EPYC).", "rev-vdW-DF2 single point on a slab in our DFT code, with a search for lower electronic states, 3 runs (64 to 75 atoms): 13 to 238 s each on 16 vCPUs (AMD EPYC).", "r²SCAN+rVV10 single point on a slab in our DFT code, with a search for lower electronic states, 2 runs (64 to 75 atoms): 57 to 201 s each on 16 vCPUs (AMD EPYC, Intel Xeon).", "optB88-vdW single point on a slab in our DFT code, with a search for lower electronic states, 2 runs (64 to 75 atoms): 25 to 32 s each on 16 vCPUs (AMD EPYC).", "RPBE single point on a slab in our DFT code, with a search for lower electronic states, 2 runs (64 to 75 atoms): 15 to 26 s each on 16 vCPUs (AMD EPYC).", "searches for saddles and their ends with a learned potential, and not DFT (75 atoms): 22 s on one shared H100.", "rev-vdW-DF2 force constants of an adsorbate by finite differences in our DFT code, 2 runs (75 atoms): 369 to 504 s each on 16 vCPUs (AMD EPYC)."]}